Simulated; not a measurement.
{"formula": "Cs2LiInSb2", "space_group": "Ibam", "property": "relaxed structure and formation energy", "method": {"name": "r²SCAN+rVV10", "program": "dft"}, "notes": ["A learned potential took the relaxation's first steps, and DFT finished it. No distortion of lower symmetry was looked for, except any that an order of spins or orbitals brings, so the crystal may be unstable against one.", "The values with spin–orbit coupling rest on a further run, with no atom moved. All the others leave it out.", "The hull is built from a list of measured and predicted phases of these elements, in the same method. Most of those were relaxed by a learned potential and then loosely by DFT, which in a few left the potential's cell as it was.", "The formation energy is relative to bcc Cs, bcc Li, fcc In and rhombohedral Sb.", "Our list of phases has no other structure of this formula, so none was compared.", "Without spin–orbit coupling, a narrow gap in r²SCAN+rVV10 of a compound of Sb, Te, Hg or Tl can be too wide as well as too narrow.", "With spin–orbit coupling a gap in r²SCAN+rVV10 is usually too narrow, so it needn't be nearer the real one than the gap without."], "structure": {"cell": {"a": 7.05, "b": 17.342, "c": 7.106}, "sites": [["Cs", "8j", 0.2389, 0.1738, 0], ["Li", "4a", 0, 0, 0.25], ["In", "4b", 0.5, 0, 0.25], ["Sb", "8j", 0.2388, 0.4096, 0]], "relaxed_in": "r²SCAN+rVV10", "before_relaxation": {"source": "a calculated one from the Alexandria database", "space_group": "Ibam", "cell": {"a": 7.125, "b": 17.784, "c": 7.209}, "sites": [["Cs", "8j", 0.2405, 0.1703, 0], ["Li", "4a", 0, 0, 0.25], ["In", "4b", 0.5, 0, 0.25], ["Sb", "8j", 0.2399, 0.4103, 0]]}}, "values": {"formation_energy_eV_per_atom": -0.667, "energy_above_hull_meV_per_atom": 0, "cohesive_energy_eV_per_atom": 2.57, "band_gap_eV": 0.76, "gap_is_direct": false, "least_direct_gap_eV": 0.86, "density_g_per_cm3": 4.82, "volume_Å3_per_atom": 36.2, "magnetic_order": "none", "formation_energy_with_spin_orbit_eV_per_atom": -0.669, "band_gap_with_spin_orbit_eV": 0.61, "least_direct_gap_with_spin_orbit_eV": 0.71, "dimensions_of_bonding": 3, "is_polar": false, "nearest_neighbours_Å": {"In–Sb": 2.91, "Li–Sb": 3.0, "Cs–Sb": 3.81}, "neighbours": {"Cs": "5 Sb (2 at 3.81, 2 at 3.84 and 1 at 4.09 Å), 2 Li at 3.88 Å, 2 In at 3.95 Å and 4 Cs (2 at 4.41 and 2 at 4.43 Å) [1 more Sb at 4.58 Å]", "Li": "4 Sb at 3.00 Å, 2 In at 3.52 Å, 2 Li at 3.55 Å and 4 Cs at 3.88 Å", "In": "4 Sb at 2.91 Å, 2 Li at 3.52 Å, 2 In at 3.55 Å and 4 Cs at 3.95 Å", "Sb": "2 In at 2.91 Å, 2 Li at 3.00 Å and 5 Cs (2 at 3.81, 2 at 3.84 and 1 at 4.09 Å) [1 more Cs at 4.58 Å]"}, "lowest_mixture_of_other_formulas": [{"formula": "CsInSb", "space_group": "C2/m", "share_of_atoms": 0.333, "formation_energy_eV_per_atom": -0.545, "structure_is_by_analogy": true}, {"formula": "Cs3InSb2", "space_group": "Ibam", "share_of_atoms": 0.333, "formation_energy_eV_per_atom": -0.61, "structure_is_from": "OQMD"}, {"formula": "Li3Sb", "space_group": "P6_3/mmc", "share_of_atoms": 0.222, "formation_energy_eV_per_atom": -0.729, "structure_is_from": "the Materials Project"}, {"formula": "CsSb", "space_group": "P2_12_12_1", "share_of_atoms": 0.111, "formation_energy_eV_per_atom": -0.621, "structure_is_from": "the Materials Project"}], "energy_above_that_mixture_meV_per_atom": -51}, "notes_on_the_results": {"notes": ["The relaxed crystal is itself among the listed phases, one from Alexandria.", "No moments survive from a start with parallel spins.", "The band gap is indirect, from the zone-boundary point k = (0, 1, 0) to Γ. The least direct gap lies at Γ. Here k is in the reciprocal axes of the conventional cell."], "on_the_method": {"known_error": "On compounds with a large volume per atom in our tests, it missed measured formation enthalpies by 0.06 eV per atom and volumes by 1.7% on average. Its competing phases and elements may have used any of our builds. Put on one zero, their energies agreed within 0.13 meV per atom in nine of ten, but about one magnetic run in fifty ended in another state."}}, "run_times": {"relaxation_and_ground_state": ["The learned potential PET-MAD, first guess at the structure, which DFT may not use (12 atoms): 10 s on 4 vCPUs (AMD EPYC).", "r²SCAN+rVV10 single point, 2 runs (12 atoms): 15 s (32 k-points) and 19 s (24 k-points, spin-polarised) on 4 vCPUs.", "r²SCAN+rVV10 relaxation, 2 runs (12 atoms): 10 s (120 k-points, 2 steps) and 14 s (48 k-points, 6 steps) on 16 vCPUs (AMD EPYC).", "r²SCAN+rVV10 single point with band energies, 2 runs (12 atoms, 72 k-points): 6 s (bands at 17 k-points) and 20 s (bands at 78 k-points) on 16 vCPUs (AMD EPYC).", "r²SCAN+rVV10 single point with band energies, 3 runs (12 atoms, 72 k-points, bands at 7 k-points): 9 to 24 s each on 4 vCPUs, summing to 42 s.", "r²SCAN+rVV10+SOC single point with band energies, 2 runs (12 atoms, 32 k-points): 9 s (bands at 11 k-points) and 19 s (with a search for the band edges over many further k-points) on 16 vCPUs (AMD EPYC).", "Together these used 27 vCPU-minutes."]}}